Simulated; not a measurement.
{"step": "RuCl2(CO)3* + Al* → RuCl(CO)3* + AlCl*", "covered_by": "Al*, 24 in the cell, or 14.9 a nm²", "face": "RuAl(100)", "about": "Part of a network of reactions for the thermal atomic layer deposition of RuAl on itself. The slab was cut from the crystal at rev-vdW-DF2's lattice (a = 2.993 Å), and is 8.8 Å thick, with its lowest 57% of atoms held and Al outermost. In rev-vdW-DF2 it had the lowest surface energy of 8 endings of 5 low-index faces that aren't polar, each in its smallest cell, at chemical potentials midway between those of the film's equilibria with its two neighbouring solids. In rev-vdW-DF2's tests of this slab with Cl, CO and an adatom, a finer k-mesh than the energies' moved an energy of adsorption by up to 0.02 eV (0.9%), a wider cell (where the site was the same) by 0.02 eV (0.9%), and more held layers by 0.02 eV (1.2%), where the percentages are of those energies' mean size.", "method": "Plane-wave PAW DFT in our DFT code. rev-vdW-DF2 made the structures and vibrations, from starts that learned potentials proposed, and r²SCAN+rVV10, optB88-vdW and RPBE are single points on those structures. optB88-vdW is close kin to rev-vdW-DF2, so their agreement shows little. RPBE has no dispersion, so it binds large fragments too weakly, to the slab and to each other. A star marks what is adsorbed. Energies are electronic, with no zero-point energy unless they say so. PET-MAD ran with D3 dispersion. The slab is Al72Ru54, with its lowest 72 atoms held, in a cell of 1.61 nm² by 30 Å, with a dipole correction. Its k-mesh is 2×2 shifted for structures and 3×3 for energies, which are extrapolated from a Gaussian smearing of 0.2 eV. Each energy had a search for lower electronic states. rev-vdW-DF2's also tested for a magnet, and the other methods have spin only where it found one. In a bond or a structure the slab's atoms are marked (s) and the layer's (l), and z is from the slab's highest atom under the layer alone. Atoms count as bonded within 1.22 times the sum of their covalent radii plus 0.1 Å, and hollows of different stacking aren't told apart. Wavenumbers are with the slab held still, so by the reduced mass the stretch of a bond to one of its atoms is too low, by up to about half where that atom is much the lighter. The layer is held still too, so the stretch of a heavy atom's bond to one of its light atoms can be several times too low. The layer serves as the surface. Its atoms stay near their places in the lowest arrangement found in which all touch the slab, and none of the slab's moves by over about 1.8 Å. Each energy is taken against that layer alone. Whatever the equation names is added to the whole layer. Whether such a layer would form, or last at a process's temperature, isn't tested here. Each reactant and product is at its lowest found, in a cell of its own with the whole layer.", "the_layer_alone_in_rev-vdW-DF2": {"copies_by_their_bonds": {"Al to 4 Al and 1 Ru": 12, "Al to 4 Al": 6, "no bond to the slab": 6}, "contacts_of_bonding_length_between_copies": {"Al–Al": 60}}, "search": "The learned potential PET-MAD began 18 scans and 40 guesses with the bonds half made, and refined the lowest. DFT tried 2 of its lowest paths, and a lower one may exist. Moves between sites are taken to be faster than the step.", "known_errors": ["Against 15 barriers of small molecules on Ru, Rh, Ir and NiAl, derived from measurements (three are those of functionals that match molecular beams, one of them RPBE), the mean absolute error was 0.41 eV (46% of the mean size) in rev-vdW-DF2, 0.50 (55%) in r²SCAN+rVV10, 0.35 (39%) in optB88-vdW and 0.16 (18%) in RPBE. On average rev-vdW-DF2 put the 7 from the gas 0.56 eV (77%) too low, the 5 splittings on the surface 0.29 eV (31%) too low and the 3 recombinations 0.28 eV (22%) too high. In rev-vdW-DF2, 29 differences between them of over 0.2 eV (0.87 on average) were 58% off, and 86% had the right sign. So rev-vdW-DF2 missed our pass mark (0.2 eV and 25%, with differences under 50% off and 85% right in sign). RPBE met it. Trends between faces are barely tested. No measured case had a halogen, a precursor or a large ligand, or was on Mo or a silicide.", "In all 26 whole reactions that were checked against tabulated enthalpies (of metal halides, carbonyls and RuO₄), all four methods put the way from the gaseous precursor to the film too far uphill, by a mean 1.6 to 1.9 eV a molecule (47% to 57% of the mean size). Their spread doesn't show this error, and how it's shared among the steps is unknown.", "That check is of clean faces. Among spectators only two values were checked, water's binding among O on Ru and CO's barrier to burning among O on Rh (with 0.44 of a layer, against the measured 0.5), and the mean absolute error was 0.18 eV (20% of the mean size) in rev-vdW-DF2, 0.33 (37%) in r²SCAN+rVV10, 0.18 (21%) in optB88-vdW and 0.27 (30%) in RPBE. These are too few for a pass.", "A lower arrangement may exist. A fragment that is no step's reactant has seldom had such a start.", "Of 161 random states and tops on covered faces, a search twice as long from another seed found one lower by over 0.1 eV for 29 (18%), by 1.12 eV at most, and only a higher one for 25. It found one for 1 of the 2 that had none.", "In 14 random cases with no spin in the narrower cells, VASP's r²SCAN+rVV10 gave the saddles' heights over their two ends within 0.008 eV of this program's on average (1.0% of their mean size), and 0.04 eV at worst."], "outcome": "In DFT a rough band between a minimum of the reactants and one of the products showed no saddle above both, so the top is the highest minimum on it.", "top_above_the_reactants_eV": {"covered": {"rev-vdW-DF2": 0.23, "r²SCAN+rVV10": 0.36, "optB88-vdW": 0.24, "RPBE": 0.34, "range": "0.13 eV, 44% of their mean size (0.13 eV without RPBE)"}, "clean": {"rev-vdW-DF2": -0.1, "r²SCAN+rVV10": -0.05, "optB88-vdW": -0.11, "RPBE": 0.26}}, "rise_of_the_top_from_the_clean_face_eV": {"rev-vdW-DF2": -0.18, "r²SCAN+rVV10": -0.69, "optB88-vdW": -0.24, "RPBE": 0.97, "range": "1.66 eV, 319% of their mean size (0.51 eV without RPBE)", "signs": "differ, but only by RPBE's"}, "rates": {"about": "By transition-state theory, at kT/h over the highest in free energy of the top and the two sides, with no tunnelling, diffusion or count of equivalent paths. Where two fragments meet, a constant is per site, and is to be multiplied by both coverages. The adsorbate's atoms vibrate harmonically on a rigid slab, with imaginary modes and those under 50 cm⁻¹ raised to that, which understates the entropy of what is loosely bound. They leave out the layer's own vibrations and the entropy of its arrangements. The products apart have no energy here, so no rise to them is counted.", "°C": [200, 300, 400], "forward": {"rev-vdW-DF2_zero_point_change_to_the_top_eV": 0.0, "rev-vdW-DF2_prefactor_over_the_top_at_300_°C_per_s": "1.1e+13", "log10_rate_constant_per_s": {"rev-vdW-DF2": [10.5, 11.0, 11.4], "r²SCAN+rVV10": [9.1, 9.9, 10.4], "optB88-vdW": [10.4, 10.9, 11.3], "RPBE": [9.3, 10.0, 10.6], "range": [1.4, 1.1, 1.0], "range_without_RPBE": [1.4, 1.1, 1.0]}}}, "in_rev-vdW-DF2": {"apart": {"RuCl2(CO)3*": "Ru to 4 Al; C to 3 Al (×2); O to 2 Al (×2); Cl to 1 Al (×2)", "Al*": "Al to 5 Al"}, "along_the_path": {"before": {"eV_against_the_top_on_the_structures_mesh": 0.0, "parting_Ru1–Cl9_Å": 2.67, "forming_Cl9–Al10_Å": 3.06, "bonded": "Ru to 4 Al; C to 4 Al; O to 2 Al (×2); C to 5 Al; Cl to 1 Al (×2); Al to 5 Al"}, "top": {"eV_against_the_top_on_the_structures_mesh": 0.0, "parting_Ru1–Cl9_Å": 2.67, "forming_Cl9–Al10_Å": 3.06, "bonded": "Ru to 4 Al; C to 4 Al; O to 2 Al (×2); C to 5 Al; Cl to 1 Al (×2); Al to 5 Al"}, "after": {"eV_against_the_top_on_the_structures_mesh": -0.05, "parting_Ru1–Cl9_Å": 3.14, "forming_Cl9–Al10_Å": 2.38, "bonded": "Ru to 4 Al; C to 4 Al (×2); O to 2 Al (×2); Cl to 1 Al (×2); Al to 5 Al"}}, "at_the_top": {"bonds_to_the_slab_Å": {"Ru1–Al(l)": [2.4, 2.59, 2.75, 2.8], "C2–Al(l)": [2.03, 2.28, 2.45], "C2–Al(s)": [2.18], "O3–Al(l)": [1.85, 1.88], "C6–Al(l)": [2.03, 2.11, 2.44, 2.54], "C6–Al(s)": [2.15], "O7–Al(l)": [1.84, 1.87], "Cl8–Al(l)": [2.23], "Cl9–Al(l)": [2.33], "Al10–Al(l)": [2.63, 2.66, 2.73, 2.83, 2.85]}, "own_bonds_Å": {"Ru1–C2": 2.17, "C2–O3": 1.47, "Ru1–C4": 1.89, "C4–O5": 1.16, "Ru1–C6": 2.33, "C6–O7": 1.5, "Ru1–Cl8": 2.63, "Ru1–Cl9": 2.67}, "bader_charge_e": -7.38, "bader_charges_e": {"Ru1": -0.34, "C2": -1.17, "O3": -1.44, "C4": 0.82, "O5": -1.12, "C6": -1.44, "O7": -1.41, "Cl8": -0.74, "Cl9": -0.73, "Al10": 0.19}, "work_function_eV": {"the_layer_alone": 4.27, "with_it": 4.68}, "wavenumbers_cm-1": "53 64 69 88 98 108 131 143 157 179 182 232 249 256 262 307 378 394 415 445 456 477 490 502 535 557 566 814 845 1937", "structure_Å": "Ru1 0.00 0.00 3.68; C2 0.14 1.53 2.15; O3 1.13 2.57 2.48; C4 1.13 0.81 4.96; O5 1.72 1.43 5.74; C6 -1.62 -0.40 2.07; O7 -2.65 -1.37 2.56; Cl8 -0.39 -2.09 5.24; Cl9 -2.12 1.25 4.71; Al10 -1.83 4.13 3.71; Al(l) 0.36 -0.61 1.39; Al(l) -1.87 1.59 2.43; Al(l) 0.35 -2.75 3.24; Al(l) 2.45 -0.59 3.11; Al(s) 0.23 1.58 -0.02; Al(l) 2.52 1.68 1.59; Al(l) 0.53 4.33 2.50; Al(s) -1.78 -0.49 -0.07; Al(l) -1.84 -2.79 1.66; Al(l) -4.12 -0.68 1.71; Al(l) -1.65 5.72 1.50; Al(l) -3.76 3.46 1.76; Al(l) -3.84 5.77 3.29"}}, "notes": ["The equation's Al* is a further atom on the whole layer, which is often bound more weakly than the layer's own, and its coverage isn't the layer's. Handing the same piece to the layer's own atoms is another step, the plain splitting.", "Some of the clean face's values are from a cell of another width.", "Where a top lies below the reactants or the products, the barrier is only the rise to the higher of those."], "doubts": ["Some of these results are doubtful; see the notes after them."], "notes_on_the_results": {"doubts": ["RuCl2(CO)3* moves an atom of the slab or the layer by 0.92 Å, so it doesn't simply lie on the face as that was cut.", "On PET-MAD 23 of 112 starts of RuCl2(CO)3* broke up, so it may split as it lands. Its state is only the lowest that stayed whole.", "In rev-vdW-DF2 2 of 5 starts of RuCl2(CO)3* on the clean face didn't stay as they were. The lowest of those became Ru(CO)3* + 2 Cl*, 1.53 eV below the given state, which may be short-lived.", "On PET-MAD 28 of 112 starts of RuCl2(CO)3* on the clean face broke up, so it may split as it lands. Its state is only the lowest that stayed whole.", "The top moves an atom of the slab or the layer by 1.04 Å, so it doesn't simply lie on the face as that was cut.", "The layer itself may not last. In rev-vdW-DF2 a structure of it in which a copy rose out of contact with the slab lay 0.27 eV lower, and was set aside.", "Another path has a saddle in rev-vdW-DF2, at +1.10 eV from this top."]}, "run_times": ["a search for a fragment's layers with the learned potential PET-MAD (162 atoms): 1,801 s on 16 vCPUs (AMD EPYC).", "anneals by molecular dynamics, and relaxations with a learned potential, and not DFT (150 atoms): 136 s on one shared H100.", "relaxations with a learned potential, and not DFT (150 atoms): 1 s on one shared H100.", "rev-vdW-DF2 relaxation of a slab in our DFT code, 5 runs (150 atoms): 68 to 233 s each on 16 vCPUs (AMD EPYC, Intel Xeon).", "rev-vdW-DF2 single point on a slab in our DFT code, with a search for lower electronic states, 4 runs (150 to 160 atoms): 82 to 552 s each on 16 vCPUs (AMD EPYC, Intel Xeon).", "a search for a fragment's poses with the learned potential PET-MAD (159 atoms): 2,052 s on 16 vCPUs (AMD EPYC).", "a search for a step's saddles with the learned potential PET-MAD (160 atoms): 3,276 s on 16 vCPUs (Intel Xeon).", "rev-vdW-DF2 search for a saddle and its ends in our DFT code, with the learned potential PET-MAD choosing the steps (160 atoms): 4,149 s on 16 vCPUs (Intel Xeon).", "r²SCAN+rVV10 single point on a slab in our DFT code, with a search for lower electronic states, 2 runs (150 to 160 atoms): 251 to 655 s each on 16 vCPUs (AMD EPYC, Intel Xeon).", "optB88-vdW single point on a slab in our DFT code, with a search for lower electronic states, 2 runs (150 to 160 atoms): 132 to 188 s each on 16 vCPUs (AMD EPYC).", "RPBE single point on a slab in our DFT code, with a search for lower electronic states, 2 runs (150 to 160 atoms): 90 to 296 s each on 16 vCPUs (Intel Xeon).", "rev-vdW-DF2 force constants of an adsorbate by finite differences in our DFT code, 2 runs (160 atoms): 866 to 1,035 s each on 16 vCPUs (AMD EPYC)."]}